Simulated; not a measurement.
{"formula": "Cu3AsS4", "space_group": "P-43m", "property": "dilute substitutional solute", "of": {"solute": "Y"}, "method": {"name": "r²SCAN supercell, relaxed in a fixed cell and corrected for its strain", "program": "dft", "known_error": "In pure non-magnetic metals, plain r²SCAN missed 22 measured heats of solution by 0.13 eV on average and up to 0.5, 32 changes of volume by 0.6 Å³ and up to 3.8, with transition metals' the worst, and 18 bindings with a vacancy by 0.07 eV and up to 0.2, and all three heats at saturation were 0.3 to 0.7 eV too high; no compound was checked."}, "notes": ["One atom of Y took the place of one of As or Cu or S in a supercell of 64 atoms that repeats every 10.5 Å, and the atoms were relaxed in the fixed cell. Each of three unlike sites was calculated.", "The remaining notes are on the crystal's structure and ground state.", "A real form can lie above another if it is made at high pressure or temperature. DFT can also misrank two forms, as r²SCAN puts rutile above anatase, and hcp Co above bcc.", "r²SCAN puts Cu's and Ag's filled d levels too high, so such a compound's gap is typically 0.6 to 1.1 eV too narrow, and can close."], "caution": "Some of these results are doubtful; see the notes after them.", "structure": {"cell": {"a": 5.259}, "sites": [["Cu", "3c", 0, 0.5, 0.5], ["As", "1a", 0, 0, 0], ["S", "4e", 0.2525, 0.2525, 0.2525]], "relaxed_in": "r²SCAN", "starting_structure": "a calculated one from the Materials Project"}, "values": {"replaces": "As", "heat_of_solution_from_its_element_eV": -5.15, "chemical_potential_of_the_replaced_atom_for_that_heat_from_its_element_eV": -0.7, "heat_of_solution_at_saturation_eV": 0.87, "change_of_volume_Å3_per_solute_atom": 13.6}, "ground_state": {"method": "r²SCAN", "program": "dft", "energy_above_hull_meV_per_atom": 37, "magnetic_order": "none"}, "notes_on_the_results": {"notes": ["Its heat of solution on As is −5.15 eV, counted from hcp Y (space group P6_3/mmc, ferromagnetic in r²SCAN, unlike the real metal; the moments lower that metal by about 40 meV per Y atom), so dissolving it gives off heat. By these energies the host lies above a mixture of other phases, and so can't grow in equilibrium. The conditions that those would set stand in for its growth, with a chemical potential, counted from the element at 0 K, of −0.70 eV for As. The heat would be −3.41 eV on Cu and −2.25 eV on S. At saturation the heat on As is 0.87 eV, with chemical potentials, counted from the elements at 0 K, of −6.02 eV for Y and −0.70 eV for As, in equilibrium with elemental S, solid Cu₉As₄S₁₂ (structure by analogy), solid CuS from our own calculations and solid Y₂S₃ (structure by analogy). That heat depends on how stable solid Cu₉As₄S₁₂, solid CuS and solid Y₂S₃ really are, for which only a predicted structure was used. The higher the heat at saturation, the less dissolves. The host lies 37 meV per atom above its competing phases of other formulas, and is taken as level with them for the chemical potentials, which is a convention: setting them by the host and some of those phases could move a heat by many times that much.", "With the Y on As, relaxing moves the nearest atoms: 4 S by 0.29 Å outwards. The Y stays on the site, and as nearest neighbours has 4 S at 2.59 Å. By the cell's stress and the host's bulk modulus, each atom of Y would swell the crystal by 13.6 Å³, or 75% of a mean atom's volume. For the fixed cell's strain, 0.03 eV has been taken off its energy there. For a large misfit, larger cells changed the heats by up to 0.2 eV in our three tests, and may change them by more. This state has no moments, and no run started with one on the solute.", "On Cu the Y would change the volume by +28.8 Å³, and has 4 S at 2.58 Å. On S it would change the volume by +13.5 Å³, ends 1.61 Å off the site, and has 5 S at 2.65 to 3.06 Å and 3 Cu at 2.93 to 3.02 Å.", "No site between the atoms was calculated. Each cell was relaxed again after the Y had been pushed 0.3 Å off its place, so that no symmetry could hold it. That lowered the cell's energy by 1.08 eV for the lone Y on S, and the results above are for that form. A lower form may still have been missed. Zero-point motion and the entropy of vibrations are left out.", "The remaining notes are on the crystal's structure and ground state.", "Another structure of this formula, one built by analogy with a form of Cu₃SbS₄, in space group I-42m, lies 14 meV per atom below the crystal."]}, "run_times": {"this_property": ["Choice of a supercell: 2 s on 16 vCPUs (AMD EPYC).", "r²SCAN single point (8 atoms, 1,024 k-points): 18 s on 4 vCPUs (Intel Xeon 6975P-C).", "r²SCAN single point, 2 runs (8 atoms, 1,024 k-points): 12 to 19 s each on 4 vCPUs (AMD EPYC).", "r²SCAN single point, 8 runs (64 atoms): from 44 s (3×3×3 k-mesh, spin-polarised) to 4.3 min (128 k-points) on 16 vCPUs (AMD EPYC), summing to 13 min.", "r²SCAN relaxation in a fixed cell, 10 runs (64 atoms, 3×3×3 k-mesh): from 33 s (6 steps) to 5.5 min (15 steps) on 16 vCPUs (AMD EPYC), summing to 18 min.", "Together these used 8.5 vCPU-hours.", "Its runs, timed or not, include those on the perfect crystal, but not any shared ones behind its elements' energies and its competing phases."]}}